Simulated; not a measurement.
{"formula": "LaOF", "space_group": "P4/nmm", "property": "self-trapping of a carrier as a small polaron", "of": {"carrier": "electron"}, "method": {"name": "r²SCAN supercell at one k-point, searched from several distortions in PBEsol, with the carrier's self-interaction avoided by taking its energy from an orbital of the distorted, neutral cell and its forces from a run with a twentieth of it, and corrected for the cell's size", "program": "VASP 6.6.1, with our DFT code for the permittivities, and pydefect 0.10.1 for the correction", "known_error": "In 34 cases in oxides and halides, of which only three were free holes, it agreed with measurement on whether a carrier traps itself."}, "notes": ["The supercell has 48 atoms, and its images lie 10.0 Å apart. In that cell, at one mean-value k-point, away from Γ, VASP relaxed two starting distortions with PBEsol, and then with r²SCAN the two lowest that stayed localised. In r²SCAN, at that k-point, the undistorted cell's lowest empty orbital is 83% on La, 10% on O and 8% on F, counting only what lies within spheres about the atoms, which would miss much of it if it is s-like. The electron's level is the energy of the lowest empty orbital of the distorted, neutral cell.", "The remaining notes are on the crystal's structure and ground state.", "The gap in r²SCAN is typically 20 to 30% too narrow, by our tests."], "structure": {"origin_choice": 2, "cell": {"a": 4.076, "c": 5.827}, "sites": [["La", "2c", 0.25, 0.25, 0.2156], ["O", "2a", 0.75, 0.25, 0], ["F", "2b", 0.75, 0.25, 0.5]], "relaxed_in": "r²SCAN", "starting_structure": "a calculated one from the Materials Project"}, "values": {"trapping_energy_eV": null}, "ground_state": {"method": "r²SCAN", "program": "our DFT code", "energy_above_hull_meV_per_atom": 0, "magnetic_order": "none"}, "notes_on_the_results": {"notes": ["Self-trapping energy: not settled, since not every starting structure's relaxation finished, and one that didn't might have led to the lowest state.", "In the lowest state whose relaxation finished in r²SCAN, the electron traps itself and gains 0.55 eV over a free one at the conduction-band bottom, and its level lies 1.91 eV below that edge. In this small cell the electron spread out before the atoms had come to rest. These numbers are for a structure that is still too strongly distorted, since the search began by artificially increasing the electron's pull on the atoms. So the true gain may be a little larger, and the level is probably some tenths of an eV shallower. These numbers, and the structure below, are only for information and may be wrong.", "95% of its orbital is on one La. The La's 4 bonds to O, of 2.39 Å, lengthen by between 0.16 and 0.19 Å, and its 4 bonds to F, of 2.63 Å, lengthen by between 0.06 and 0.09 Å.", "These energies already include pydefect's correction for the cell's small size, mostly for the ions' polarisation beyond it. It lowers the electron's energy by 0.57 eV and deepens its level by 1.05 eV, but those parts depend on the supercell. The correction uses a high-frequency permittivity of 3.1 to 3.5 by axis, and a static permittivity of 11.1 to 15.7 by axis."]}, "run_times": {"this_property": ["Our DFT code, r²SCAN single point (6 atoms, 96 k-points): 8 s on 4 vCPUs (Intel Xeon).", "Our DFT code, r²SCAN DFPT Γ-point phonons, permittivity and Born charges with their ground state (6 atoms, 96 k-points, further k-points of its own for the field's response): 34 s on 4 vCPUs (Intel Xeon).", "pydefect, finite-size charge corrections, 5 runs: 2 to 3 s each on 4 vCPUs (AMD EPYC), summing to 14 s."]}}